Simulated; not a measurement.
{"property": "the formation energy and dipole of a step, from a vicinal face", "crystal": "fcc Rh", "terrace": "(111)", "step": "the open step along [11-2]", "vicinal_face": "(243)", "PBEsol_sizes_ang": {"terraces' width": 8.01, "step's period": 4.62, "step's height": 2.18}, "series": ["The open step along [11-2] on Rh(111), by the terraces' width", "The open step along [11-2] between (111) terraces, on the (243) faces of fcc crystals, by the crystal"], "method": "Plane-wave PAW DFT in VASP 6.6.1, in r²SCAN+rVV10, PBEsol, RPBE and LDA, with the dataset Rh (made for PBE), a cutoff of 400 eV and 0.3 eV of first-order Methfessel–Paxton smearing, from which the energies are extrapolated to none. In rVV10, b is 11.95. PBEsol relaxed the atoms, keeping their symmetry, until no force passed 0.008 eV/Å, with rough real-space projectors and 22 k-points in the whole zone. Each method's energy is a single point on that structure, stretched to the method's own bulk lattice, on 100 k-points in PBEsol and as dense a mesh in the others. Each slab's energy includes a small correction for the truncation of its Ewald sum. The runs have no spin. There is no spin–orbit, zero-point or thermal term. No reconstruction was tried, though some real faces and edges have one.", "definitions": "A vicinal face is a regular staircase of terraces and steps, each one layer high. The step's energy is the face's energy less that of its terraces, for each period or length of step, so it includes the steps' interaction at this spacing. The terraces' part is read from a straight line through the energies of relaxed flat slabs of 4 to 12 layers, whose single points have 1764 k-points, at as many Rh atoms for the area projected on the terrace. That fit, and the mean that gives the terrace's work function, weight the thicker slabs more. The dipole is the fall in the work function from the flat terrace's, times the face's area for each period of step and the vacuum's permittivity, and is positive with its positive end outward. Each slab was cut from the bulk crystal with a centre of inversion, so that its two faces are alike, and no atom is held. Lengths are in Å, and atoms are listed from the outermost in. Neighbours are those within 3.20 Å as cut. An atom's move and the mean change in its distances to them are from the slab as cut. Its d centre is the mean energy of its filled d states, relative to the Fermi level.", "known_errors": "This method missed our check against 13 measured step energies, some of which are free energies at high temperature. r²SCAN+rVV10's median error was 17% (PBEsol 11%, LDA 14%, RPBE 41%), within our mark of 20%, but only 61% of clearly different pairs came in the right order, where we asked for 80%. Its eight values on Cu, Ag, Pt and Pb were all within 20%, and two on TiN(100) within 31%. On Nb(110) it was five times the measured value, whose surface probably held oxygen. Its dipoles were 28% under the measured one on Cu(111), and 76% under on Pt(111). In PBEsol tests, steps' energies on Cu(111), Cu(100), Ru(0001), Mo(110) and Ir(111) stayed within ±1.5% in slabs 16 to 24 Å thick. Al's were up to 17% higher at 18 Å than at 24 Å with a denser k-mesh and wider smearing, and their dipoles were up to 3.5 times as large, or of the other sign. From 24 to 36 Å, four of Al's then stayed within ±3%, though their dipoles still moved by 10 to 28%. One on Ir(110) varied by ±9% from 18 to 30 Å, one on Pb(100) by ±10% from 18 to 24 Å, and one on Pb(111) by ±13% from 18 to 36 Å. On wide terraces of Cu and Ag, a k-mesh 1.7 times as dense each way moved them by 1 to 3%. Relaxing in each method moved those on Cu, Ru, Mo and TiN(100) by at most 0.5%. None of 13 steps found a lower structure when shaken in a cell twice as long.", "step_energy_meV_per_period": {"r²SCAN+rVV10": 1055, "PBEsol": 1081, "RPBE": 847, "LDA": 1144}, "step_energy_meV_per_ang": {"r²SCAN+rVV10": 227.0, "PBEsol": 233.9, "RPBE": 179.8, "LDA": 248.8}, "agreement": "The methods agree on its sign, and their range is 29% of their mean.", "changes_in_PBEsol's_energy_per_period_in_numerical_checks": {"a slab about 13 Å thick in place of 18": "-18 meV (2%)", "a k-mesh about 1.25 times as coarse each way": "-4 meV (0%)", "the two flat slabs of the nearest thicknesses in place of the line through all": "-5 meV (1%)"}, "trial_with_spin": "In r²SCAN+rVV10, on the relaxation's k-mesh and begun with 1 μB on each transition-metal atom, the thinner slab kept up to 0.68 μB on an atom, and changed in energy by -12 meV for each period of step, with its terrace and all that lies beneath.", "vicinal_face's_surface_energy_J_per_m2": {"r²SCAN+rVV10": 2.959, "PBEsol": 2.811, "RPBE": 2.094, "LDA": 3.014}, "vicinal_face's_work_function_eV": {"r²SCAN+rVV10": 4.86, "PBEsol": 4.92, "RPBE": 4.63, "LDA": 5.19}, "step_dipole_debye_per_period": {"r²SCAN+rVV10": 0.382, "PBEsol": 0.373, "RPBE": 0.352, "LDA": 0.363}, "change_in_PBEsol's_dipole_on_the_thinner_slab": "-0.018 debye (5%)", "in_PBEsol": {"missing_neighbours_per_period_beyond_the_terraces'": 4.0, "estimate_from_the_terrace's_energy_and_square_roots_of_neighbour_counts_meV_per_period": 1434, "fall_in_the_step's_energy_by_relaxation_meV_per_period": 150, "slab": {"face": "(243)", "atoms": {"Rh": 50}, "thickness_in_the_terrace's_layers": 8.3, "cell_ang": [[4.622, 0.0, 0.0], [-1.541, 8.297, 0.0], [0.0, 0.0, 29.2]], "upper_face's_atoms_that_lack_neighbours": ["Rh at 1.16 6.58 23.04; 6 neighbours; moved by +0.01 -0.07 -0.15; bonds -2.7%; d centre -2.20 eV", "Rh at 3.48 5.34 22.73; 8 neighbours; moved by +0.01 -0.02 -0.10; bonds -1.4%; d centre -2.50 eV", "Rh at 1.16 4.07 22.41; 9 neighbours; moved by +0.00 +0.00 -0.07; bonds -1.1%; d centre -2.61 eV", "Rh at 3.46 2.79 22.08; 9 neighbours; moved by -0.01 +0.00 -0.06; bonds -0.8%; d centre -2.61 eV", "Rh at 1.15 1.53 21.75; 9 neighbours; moved by -0.01 +0.03 -0.03; bonds -0.8%; d centre -2.62 eV", "Rh at 3.46 0.24 21.46; 10 neighbours; moved by -0.01 +0.02 +0.03; bonds -0.2%; d centre -2.73 eV", "Rh at -0.41 7.26 21.12; 11 neighbours; moved by -0.02 +0.04 +0.04; bonds -0.2%; d centre -2.92 eV"]}}, "terrace's_surface_energy_J_per_m2": {"r²SCAN+rVV10": 2.615, "PBEsol": 2.445, "RPBE": 1.817, "LDA": 2.623}, "terrace's_work_function_eV": {"r²SCAN+rVV10": 5.23, "PBEsol": 5.29, "RPBE": 4.96, "LDA": 5.54}, "bulk_lattices_ang": {"r²SCAN+rVV10": {"a": 3.795}, "PBEsol": {"a": 3.774}, "RPBE": {"a": 3.848}, "LDA": {"a": 3.754}}, "doubts": ["Some of these results are doubtful; see the notes after them."], "notes_on_the_results": {"doubts": ["In r²SCAN+rVV10, spin lowers the thinner slab by 12 meV for each period of step, so that method's values, which are without spin, aren't of its lowest state. The other methods weren't tried with spin."]}, "run_times": ["r²SCAN+rVV10 fit of a bulk lattice, in VASP (1 atoms): 94 s on 16 vCPUs (AMD EPYC).", "PBEsol fit of a bulk lattice, in VASP (1 atoms): 28 s on 16 vCPUs (Intel Xeon).", "RPBE fit of a bulk lattice, in VASP (1 atoms): 28 s on 16 vCPUs (AMD EPYC).", "LDA fit of a bulk lattice, in VASP (1 atoms): 46 s on 16 vCPUs (AMD EPYC).", "PBEsol relaxation of a slab, in VASP, 2 runs (36 to 50 atoms): 459 to 618 s each on 32 vCPUs (AMD EPYC).", "r²SCAN+rVV10 single point of a slab, in VASP, 3 runs (36 to 50 atoms): 214 to 4,616 s each on 32 vCPUs (AMD EPYC).", "PBEsol relaxation of a slab, in VASP, 9 runs (4 to 12 atoms): 37 to 351 s each on 16 vCPUs (AMD EPYC).", "r²SCAN+rVV10 single point of a slab, in VASP, 10 runs (4 to 12 atoms): 109 to 976 s each on 16 vCPUs (AMD EPYC, Intel Xeon).", "PBEsol single point of a slab, in VASP, 3 runs (36 to 50 atoms): 1,223 to 3,016 s each on 32 vCPUs (AMD EPYC).", "PBEsol single point of a slab, in VASP, 9 runs (4 to 12 atoms): 33 to 342 s each on 16 vCPUs (AMD EPYC).", "RPBE single point of a slab, in VASP (50 atoms): 4,638 s on 32 vCPUs (AMD EPYC).", "RPBE single point of a slab, in VASP, 9 runs (4 to 12 atoms): 57 to 379 s each on 16 vCPUs (AMD EPYC, Intel Xeon).", "LDA single point of a slab, in VASP (50 atoms): 2,096 s on 32 vCPUs (AMD EPYC).", "LDA single point of a slab, in VASP, 9 runs (4 to 12 atoms): 38 to 440 s each on 16 vCPUs (AMD EPYC)."]}